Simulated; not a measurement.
{"formula": "W3MoAl", "space_group": "C2/m", "property": "electric field gradients and quadrupole couplings", "method": {"name": "r²SCAN", "program": "dft", "known_error": "In our tests on 74 crystals, 83 quadrupole couplings of various elements lay typically 10% from the measured ones, and within 25% four times in five, though small ones can be far off."}, "notes": ["The gradients are for atoms at rest. Vzz is the tensor's principal value of largest size. A coupling is the size of eQVzz/h, for the isotope's tabulated quadrupole moment Q (Stone, IAEA, INDC(NDS)-0833, 2021). A site's number counts its element's sites in the structure's order.", "Spin–orbit coupling is left out, which can move the gradients at and beside W. In our tests it moved some heavy elements' by next to nothing, and Bi's in Bi₂Se₃ by over half.", "We haven't compared a gradient at W1, W2 and W3 with measurement, so the known error doesn't cover it."], "caution": "Some of these results are doubtful; see the notes after them.", "values": {"sites": {"W1": {"Vzz_1e21_V_per_m2": -10.7, "asymmetry": 0.99}, "W2": {"Vzz_1e21_V_per_m2": -13.1, "asymmetry": 0.94}, "W3": {"Vzz_1e21_V_per_m2": -12.2, "asymmetry": 0.89}, "Mo": {"Vzz_1e21_V_per_m2": -4.38, "asymmetry": 1.0, "isotope": "95Mo", "quadrupole_coupling_size_MHz": 2.33, "highest_NQR_line_MHz": 0.617}, "Al": {"Vzz_1e21_V_per_m2": 0.72, "asymmetry": 0.2, "Vzz_axis": "along b", "isotope": "27Al", "quadrupole_coupling_size_MHz": 2.56, "highest_NQR_line_MHz": 0.762}}}, "structure": {"cell": {"a": 9.913, "b": 3.174, "c": 9.914, "beta": 90.18}, "sites": [["W", "4i", 0.0432, 0, 0.1517], ["W", "4i", 0.1506, 0, 0.4579], ["W", "4i", 0.3492, 0, 0.0422], ["Mo", "4i", 0.4578, 0, 0.3483], ["Al", "4i", 0.2489, 0, 0.7493]], "relaxed_in": "r²SCAN", "starting_structure": "a calculated one from the Alexandria database"}, "ground_state": {"method": "r²SCAN", "program": "dft", "energy_above_hull_meV_per_atom": 93, "magnetic_order": "none"}, "notes_on_the_results": {"notes": ["By Löwdin's projections, Al's p orbital along the axis of Vzz holds 0.78 electrons, and the two across it 0.88 each on average. These counts move charge from anions to cations, so they compare only between sites with like neighbours, and to about 0.03 electron. In our tests an imbalance of under 0.2 electron followed the gradient poorly.", "At W1, W2, W3 and Mo, a coarser mesh of k-points may change the gradient by up to a quarter, or by 0.04 × 10²¹ V/m² where it is small.", "Where the asymmetry is near 1, Vzz's sign and axis say little."]}, "run_times": {"this_property": ["r²SCAN single point with electric field gradients, 2 runs (10 atoms): 26 s (1,176 k-points) and 69 s (2,592 k-points) on 16 vCPUs (Intel Xeon).", "r²SCAN single point (10 atoms, 576 k-points): 21 s on 16 vCPUs (Intel Xeon).", "Together these used 31 vCPU-minutes."]}}